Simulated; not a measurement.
{"title": "the dangling bond of (*Si)₂(*SiCl)Si• taking F from CF₄, on Si(100)-(2×1), with one Cl on each dimer atom", "sort": "a dangling bond's halogenation", "process": "chemical etching, by neutral molecules or atoms in a vacuum, with no ions, light or solvent", "equation": "(*Si)₂(*SiCl)Si• + CF₄(g) → (*Si)₂(*SiCl)SiF + CF₃(g)", "notation": "A star marks an atom that is bound to the rest of the solid, a dot a dangling bond, and (g) one molecule or atom in the gas.", "surface": "Si(100)-(2×1), with one Cl on each dimer atom. On the reacting Si atom, Cl was taken off, which leaves a dangling bond.", "molecules": ["CF₄, carbon tetrafluoride"], "series": [{"series": "A dangling bond takes a halogen from a molecule (the surface: Si(100)-(2×1), with one Cl on each dimer atom; the site: 1; the atom's end groups: none; the atom's bonds to the solid: 3)", "what_changes": "the etchant", "here": "CF₄"}, {"series": "A dangling bond takes a halogen from a molecule (the etchant: CF₄; the atom's end groups: none; the atom's bonds to the solid: 3)", "what_changes": "the surface and its site", "here": "Si(100)-(2×1), with one Cl on each dimer atom; site 1; (*Si)₂(*SiCl)Si"}], "method": {"slab": "The slab was cut from the bulk crystal, with 7 atomic layers and an H-capped back. The lowest 2 layers and their H are held. For this record DFT relaxed all but the 32 held atoms of the slab's 79 (Si₅₆H₁₆Cl₇), in a periodic cell of 10.87 by 10.87 Å at 90° (1.18 nm²) that is 27.5 Å high. The cell's sides and the held atoms' places were set beforehand, with our DFT code, another plane-wave PAW code.", "dft": "Plane-wave PAW DFT in VASP 6.6.1, with a cutoff of 500 eV, a 2×2 mesh of k-points shifted from Γ by 0.5 and 0.5 of a step, Gaussian smearing of 0.01 eV and a dipole correction. Each gas is one molecule in a box, at the same cutoff. The PAW datasets are VASP's C_GW_new, Cl_h, F_GW_new, H_GW and Si, whose projectors are applied in real space on slabs. Structures were converged on r²SCAN+rVV10's own forces, to 0.03 eV/Å unless a doubt says otherwise, by our optimiser, in which a learned potential only chooses the next point. Each energy is then a single point from a fresh start, with its total moment held at a whole number. Where a closed shell on a slab had orbitals that polarise easily, or a narrow gap, a start with opposed moments was tried too, and a triplet if that won, if the gap was narrow or, in r²SCAN+rVV10, if one atom had filled and empty levels close together. A molecule with a small gap was tried at other total moments. Other methods began from r²SCAN+rVV10's moments, and on a slab kept an open shell's total. The lowest state is given, and that search can miss a lower one. The values in HSE06-D3(BJ), rev-vdW-DF2 and RPBE are such single points on r²SCAN+rVV10's structures, and not those methods' own minima or saddles. RPBE has no dispersion term, so can put a state that dispersion binds, as it does a large adsorbed molecule, far too high. Short launches in RPBE start each run, seed its spins, and print the charges of r²SCAN+rVV10's orbitals, which they then hold still. Their energies and forces, of which VASP can warn, aren't used. HSE06's exact exchange is on VASP's coarser grid (PRECFOCK = Fast), which by an estimate puts about 1% of such cases off by 0.02 to 0.05 eV, or over 10% of a small value.", "search": "Paths were searched with the potential PET-MAD (PET-MAD-S 1.6, learned from r²SCAN without spin), with D3(BJ) added. From 1 choice of reacting atoms it relaxed 101 poses with the bonds half made, tried to climb from 7 of them to saddles, and drove the bonds from 10 other starts, and found 12 paths, repeats included. 2 of the lowest paths were then tried in DFT. The record gives one that runs downhill from the gas if there is one, and otherwise the lowest, preferring those without side reactions. Each saddle has a negative curvature in DFT, and was followed down on both sides. A lower path, or another reaction altogether, may exist. Any barrier between the gas and the path's start wasn't searched for in DFT. Beside those counts, a second search from 26 new starts, with another learned potential, offered DFT one further path. The path that is given came from it. The lowest product was also sought by a second search, from new starts.", "clusters": "A value “on a cluster” is the slab's in HSE06-D3(BJ), plus the named method's less HSE06-D3(BJ)'s on CH9F4Si4, which is cut from each structure around the reacting atoms, with H on its 9 cut bonds. A gas is its own cluster. Those runs are PySCF's, all-electron and scalar-relativistic (X2C), with density fitting and no counterpoise correction. The functionals are in x2c-TZVPPall with added diffuse functions, and the VV10 and rVV10 terms are evaluated on densities that were converged without them. CCSD(T) is on restricted Hartree–Fock orbitals in x2c-TZVPPall, with a frozen core, and without the empty natural orbitals that MP2 and HSE06 hardly fill. MP2 adds those orbitals and the step to x2c-QZVPPall with diffuse functions, without extrapolating. Whatever the cluster leaves out, such as most of a molecule's binding by dispersion, stays the hybrid's. As a test of the cut, the change from r²SCAN+rVV10 to HSE06-D3(BJ) in the barrier differs by 0.08 eV between cluster and slab, or 7% of that value. In six steps of deposition, ωB97M-V's values on a cluster lay a mean 0.07 eV (6%) from its values on the whole slab in our DFT code, mostly binding more, and 0.19 eV (25%) for one adsorption.", "zero_point_terms": "They are harmonic, from the vibrations of 9 atoms at and around the reacting bonds, with all the others held. DFT's are from central differences of 0.03 Å, which soften the turning of an X–H, so that a free H₂'s or HF's reads up to about 200i cm⁻¹. "}, "known_errors": ["For five abstractions of H from silanes and germane by H or Br atoms in the gas, whose measured activation energies are 0.03 to 0.22 eV, r²SCAN+rVV10 and HSE06-D3(BJ) gave no barrier, and CCSD(T) on r²SCAN+rVV10's paths was 67% too low, so all missed our mark. These checks, and any counts of repeated searches, are from calculations in our DFT code, another code. The quickest 26 of 28 steps that were searched afresh in both codes had the same sort of outcome, though in one a search found only a part of the path. Their r²SCAN+rVV10 barriers and other energies differed by a mean 0.018 eV (under 2%), and by at most 0.05 eV but for two reaction energies (0.13 and 0.28 eV), whose searches probably found different products. The other 2 weren't compared.", "In a random 44 steps with a whole barrier, a harder search from another seed moved that by a mean 0.04 eV (3%), and lowered no highest saddle by over 0.05 eV, but in two it found only a barrier 0.3 or 0.5 eV (5 or 48%) higher. Of eight with a partial or stray path, it lowered one by 1.05 eV (75% of those barriers' mean). Of 11 with no barrier, it gave a saddle in one. ", "Energies are electronic ones, extrapolated to no smearing, with no zero-point, thermal or entropy terms and no spin–orbit coupling. They hold for this slab and coverage, and the slab's size wasn't varied for this case."], "doubts": ["Semilocal DFT spreads an unpaired electron too widely, which usually lowers a radical's barriers, and can remove them."], "reacting_bonds": {"mechanism_searched": "The reacting Si atom takes F from the molecule, whose rest leaves as a radical.", "site_and_mechanism": "directly", "bonds_to_form": ["Si49–F81"], "bonds_to_break": ["F81–C80"]}, "outcome": "One saddle was found on the path.", "values": [{"quantity": "barrier", "definition": "The energy of the saddle less that of the path's start.", "eV": {"r²SCAN+rVV10": 1.13, "CCSD(T) on a cluster": null, "HSE06-D3(BJ)": 1.43, "rev-vdW-DF2": 0.92, "RPBE": 1.1, "ωB97M-V on a cluster": 1.52}, "agreement": "The slab's 3 methods with dispersion span 0.51 eV, or 45% of r²SCAN+rVV10's value.", "zero_point_term_to_add_eV": {"r²SCAN+rVV10": -0.07}}, {"quantity": "saddle's energy from the gas", "definition": "The energy of the saddle less that of the reactants apart. It's negative where the saddle lies below the gas's level.", "eV": {"r²SCAN+rVV10": 0.96, "CCSD(T) on a cluster": null, "HSE06-D3(BJ)": 1.3, "rev-vdW-DF2": 0.77, "RPBE": 1.17, "ωB97M-V on a cluster": 1.4}, "agreement": "The slab's 3 methods with dispersion agree on the sign, and span 0.53 eV, or 55% of r²SCAN+rVV10's value. RPBE, without dispersion, has the same sign as r²SCAN+rVV10.", "zero_point_term_to_add_eV": {"r²SCAN+rVV10": -0.06}}, {"quantity": "reverse barrier", "definition": "The energy of the saddle less that of the path's end.", "eV": {"r²SCAN+rVV10": 1.39, "CCSD(T) on a cluster": null, "HSE06-D3(BJ)": 1.51, "rev-vdW-DF2": 1.1, "RPBE": 1.28, "ωB97M-V on a cluster": 1.67}, "agreement": "The slab's 3 methods with dispersion span 0.41 eV, or 29% of r²SCAN+rVV10's value.", "zero_point_term_to_add_eV": {"r²SCAN+rVV10": -0.02}}, {"quantity": "largest rise", "definition": "Each method's own largest rise from one state to a later one, between the reactants and the products, among the states that it calculated. In r²SCAN+rVV10 it's from the path's start to the saddle.", "eV": {"r²SCAN+rVV10": 1.13, "CCSD(T) on a cluster": null, "HSE06-D3(BJ)": 1.43, "rev-vdW-DF2": 0.92, "RPBE": 1.17, "ωB97M-V on a cluster": 1.52}, "agreement": "The slab's 3 methods with dispersion span 0.51 eV, or 45% of r²SCAN+rVV10's value.", "zero_point_term_to_add_eV": {"r²SCAN+rVV10": -0.07}}, {"quantity": "adsorption energy", "definition": "The energy of the path's start less that of the reactants apart. It's negative where the gas binds, before it reacts. Only places near the reacting sites were searched.", "eV": {"r²SCAN+rVV10": -0.17, "CCSD(T) on a cluster": -0.12, "HSE06-D3(BJ)": -0.13, "rev-vdW-DF2": -0.15, "RPBE": 0.08, "ωB97M-V on a cluster": -0.12}, "agreement": "The slab's 3 methods with dispersion agree on the sign, and span 0.04 eV, or 24% of r²SCAN+rVV10's value. RPBE, without dispersion, has the opposite sign to r²SCAN+rVV10.", "zero_point_term_to_add_eV": {"r²SCAN+rVV10": 0.01}}, {"quantity": "reaction energy", "definition": "The energy of the products apart less that of the reactants apart. It's negative where the step releases energy. The surface after was relaxed from this path's end, and may not be in its lowest form.", "eV": {"r²SCAN+rVV10": -0.24, "CCSD(T) on a cluster": -0.15, "HSE06-D3(BJ)": -0.08, "rev-vdW-DF2": -0.18, "RPBE": -0.23, "ωB97M-V on a cluster": -0.14}, "agreement": "The slab's 3 methods with dispersion agree on the sign, and span 0.16 eV, or 67% of r²SCAN+rVV10's value. RPBE, without dispersion, has the same sign as r²SCAN+rVV10.", "zero_point_term_to_add_eV": {"r²SCAN+rVV10": -0.05}}, {"quantity": "reaction energy before anything leaves", "definition": "The energy of the path's end less that of the reactants apart.", "eV": {"r²SCAN+rVV10": -0.43, "CCSD(T) on a cluster": -0.28, "HSE06-D3(BJ)": -0.21, "rev-vdW-DF2": -0.33, "RPBE": -0.11, "ωB97M-V on a cluster": -0.27}, "agreement": "The slab's 3 methods with dispersion agree on the sign, and span 0.22 eV, or 51% of r²SCAN+rVV10's value. RPBE, without dispersion, has the same sign as r²SCAN+rVV10.", "zero_point_term_to_add_eV": {"r²SCAN+rVV10": -0.04}}, {"quantity": "desorption energy of what leaves", "definition": "The energy of the products apart less that of the path's end. It includes the surface's relaxation afterwards, and no barrier to it was searched for.", "eV": {"r²SCAN+rVV10": 0.19, "CCSD(T) on a cluster": 0.13, "HSE06-D3(BJ)": 0.13, "rev-vdW-DF2": 0.15, "RPBE": -0.12, "ωB97M-V on a cluster": 0.13}, "agreement": "The slab's 3 methods with dispersion agree on the sign, and span 0.06 eV, or 32% of r²SCAN+rVV10's value. RPBE, without dispersion, has the opposite sign to r²SCAN+rVV10.", "zero_point_term_to_add_eV": {"r²SCAN+rVV10": -0.01}}], "rate_constants": {"about": "log₁₀ of rates in s⁻¹ over one saddle at one site, by harmonic transition-state theory. Each takes its method's energies, and r²SCAN+rVV10's quantum vibrations of the atoms that the zero-point terms cover, with those under 50 cm⁻¹ raised to that. The spread is that of the methods with dispersion. It isn't the whole error, since tunnelling, other paths, anharmonic motion and the other atoms' entropy are left out. None is given where a barrier is too low for the theory, or from a molecule that the method binds by under 3kT. They haven't been checked against measurements, and aren't rates of growth or etching.", "tables": [{"of": "From the gas over the saddle. It's for a free site and an ideal gas at 1 Torr, and holds while adsorbed molecules mostly desorb again. None is given where they would mostly fill the site.", "rates": [{"celsius": 25, "log10_per_second": {"r²SCAN+rVV10": -13.1, "HSE06-D3(BJ)": -18.8, "rev-vdW-DF2": -9.9, "RPBE": -16.7, "ωB97M-V on a cluster": -20.5}, "spread_in_decades": 10.6}, {"celsius": 250, "log10_per_second": {"r²SCAN+rVV10": -5.9, "HSE06-D3(BJ)": -9.2, "rev-vdW-DF2": -4.1, "RPBE": -8.0, "ωB97M-V on a cluster": -10.1}, "spread_in_decades": 6.0}, {"celsius": 600, "log10_per_second": {"r²SCAN+rVV10": -1.9, "HSE06-D3(BJ)": -3.8, "rev-vdW-DF2": -0.8, "RPBE": -3.1, "ωB97M-V on a cluster": -4.4}, "spread_in_decades": 3.6}]}, {"of": "From the path's start over the saddle. The molecule can desorb instead, so this doesn't rank gases by how readily they react.", "rates": [{"celsius": 25, "log10_per_second": {"r²SCAN+rVV10": -5.5, "HSE06-D3(BJ)": -10.5, "rev-vdW-DF2": -1.9, "RPBE": null, "ωB97M-V on a cluster": -12.1}, "spread_in_decades": 10.2}, {"celsius": 250, "log10_per_second": {"r²SCAN+rVV10": 2.5, "HSE06-D3(BJ)": null, "rev-vdW-DF2": 4.5, "RPBE": null, "ωB97M-V on a cluster": null}}]}, {"of": "Backwards from the path's end over the saddle. The molecule can desorb instead, so this doesn't rank gases by how readily they react.", "rates": [{"celsius": 25, "log10_per_second": {"r²SCAN+rVV10": -11.1, "HSE06-D3(BJ)": -13.2, "rev-vdW-DF2": -6.2, "RPBE": null, "ωB97M-V on a cluster": -15.9}, "spread_in_decades": 9.7}, {"celsius": 250, "log10_per_second": {"r²SCAN+rVV10": -1.1, "HSE06-D3(BJ)": null, "rev-vdW-DF2": null, "RPBE": null, "ωB97M-V on a cluster": null}}]}]}, "notes": ["A separate search over sites and conformers found no product of this equation alone that lies more than 0.05 eV below this path's.", "CCSD(T) on a cluster gave no energy for the saddle. Its T₁ diagnostic of 0.035 is too large for one reference to be trusted."], "states": {"about": "All of these are r²SCAN+rVV10's, unless a key names another method. An atom's number is its place in the cell, and a bonded neighbour is any atom within about 1.3 times the sum of the covalent radii, which at a saddle can be a mere contact. Energies count from the surface before the step, with any arriving gas far away. An imaginary wavenumber is from DFT's curvature along a direction that the optimiser's model gave, so its size is roughly a lower limit. Stiff vibrations are the harmonic ones above 1300 cm⁻¹, of the atoms around the reacting bonds alone. An atom's moment is that within its Voronoi cell. A slab's gap and edges are those of the whole thin slab at its k-points, surface states and underside included, so they aren't the material's own. Those points omit Γ, so they can overstate even the slab's gap, and serve only to compare states. Where a molecule has no bound empty level, its LUMO is a state of its box. The dipole is the whole cell's, and is positive where its positive end is on top. Bader's charges are left out where their basins were doubtful, and on a slab with covalent bonds between like atoms, where their signs can mislead. Hirshfeld's are on another scale, and are usually several times smaller. ", "in_order": [{"state": "the surface before the step", "is": "a minimum", "bonded_neighbours_Å": {"Si49": "Si48 2.34, Si41 2.34, Si52 2.40"}, "hirshfeld_charges_e": {"Si49": 0.04}, "moments_muB": {"cell": 1.0, "Si49": 0.67}, "gap_eV": {"r²SCAN+rVV10": 1.12, "HSE06-D3(BJ)": 1.48}, "band_edges_from_the_vacuum_eV": {"r²SCAN+rVV10": {"highest_filled": -6.07, "lowest_empty": -4.94}, "HSE06-D3(BJ)": {"highest_filled": -6.32, "lowest_empty": -4.84}}, "dipole_e_Å": -0.61}, {"state": "the arriving gas", "is": "a molecule of CF₄", "lengths_Å": {"F81–C80": 1.32}, "bonded_neighbours_Å": {"C80": "F83 1.32, F84 1.32, F81 1.32, F82 1.32", "F81": "C80 1.32"}, "hirshfeld_charges_e": {"C80": 0.36, "F81": -0.09}, "homo_lumo_gap_eV": {"r²SCAN+rVV10": 10.78, "HSE06-D3(BJ)": 11.86}}, {"state": "the path's start", "is": "a minimum", "energy_eV": -0.17, "lengths_Å": {"Si49–F81": 3.38, "F81–C80": 1.33}, "bonded_neighbours_Å": {"Si49": "Si41 2.34, Si48 2.34, Si52 2.39", "C80": "F82 1.32, F84 1.32, F83 1.32, F81 1.33", "F81": "C80 1.33"}, "hirshfeld_charges_e": {"Si49": 0.04, "C80": 0.35, "F81": -0.09}, "moments_muB": {"cell": 1.0, "Si49": 0.63}, "gap_eV": {"r²SCAN+rVV10": 1.1, "HSE06-D3(BJ)": 1.45}, "dipole_e_Å": -0.59}, {"state": "the saddle", "is": "a saddle", "energy_eV": 0.96, "lengths_Å": {"Si49–F81": 1.95, "F81–C80": 1.71}, "angles_deg": {"C80–F81–Si49": 177}, "imaginary_wavenumber_per_cm": 649, "stiff_vibrations_per_cm": [1331, 1333], "bonded_neighbours_Å": {"Si49": "F81 1.95, Si48 2.33, Si41 2.33, Si52 2.38", "C80": "F84 1.30, F83 1.30, F82 1.30, F81 1.71", "F81": "C80 1.71, Si49 1.95"}, "hirshfeld_charges_e": {"Si49": 0.09, "C80": 0.34, "F81": -0.15}, "moments_muB": {"cell": 1.0, "Si49": 0.32, "C80": 0.25}, "gap_eV": {"r²SCAN+rVV10": 0.46, "HSE06-D3(BJ)": 0.7}, "dipole_e_Å": -0.31}, {"state": "the path's end", "is": "a minimum", "energy_eV": -0.43, "lengths_Å": {"Si49–F81": 1.61, "F81–C80": 2.94}, "bonded_neighbours_Å": {"Si49": "F81 1.61, Si41 2.35, Si48 2.35, Si52 2.42", "C80": "F82 1.32, F83 1.32, F84 1.32", "F81": "Si49 1.61"}, "hirshfeld_charges_e": {"Si49": 0.18, "C80": 0.24, "F81": -0.19}, "moments_muB": {"cell": 1.0, "C80": 0.72}, "gap_eV": {"r²SCAN+rVV10": 1.5, "HSE06-D3(BJ)": 1.95}, "dipole_e_Å": -0.74}, {"state": "the surface after the step", "is": "a minimum", "lengths_Å": {"Si49–F81": 1.6}, "bonded_neighbours_Å": {"Si49": "F81 1.60, Si48 2.35, Si41 2.35, Si52 2.42", "F81": "Si49 1.60"}, "hirshfeld_charges_e": {"Si49": 0.18, "F81": -0.19}, "gap_eV": {"r²SCAN+rVV10": 1.5, "HSE06-D3(BJ)": 1.95}, "band_edges_from_the_vacuum_eV": {"r²SCAN+rVV10": {"highest_filled": -6.27, "lowest_empty": -4.77}, "HSE06-D3(BJ)": {"highest_filled": -6.61, "lowest_empty": -4.66}}, "dipole_e_Å": -0.68}, {"state": "the leaving gas", "is": "a molecule of CF₃", "bonded_neighbours_Å": {"C80": "F84 1.32, F82 1.32, F83 1.32"}, "hirshfeld_charges_e": {"C80": 0.25}, "moments_muB": {"molecule": 1.0, "C80": 0.74}, "homo_lumo_gap_eV": {"r²SCAN+rVV10": 3.85, "HSE06-D3(BJ)": 4.78}}]}, "structures": {"about": "Positions in Å of the reacting groups and the atoms that hold them, with the vacuum along +z. The minima and saddles are r²SCAN+rVV10's. The slab is periodic in its plane, so two bonded atoms may be printed a cell apart.", "the path's start": "Si41 4.14 6.73 13.71; Si48 1.42 4.01 13.72; Si49 3.24 4.92 14.87; Si52 4.93 3.22 14.93; C80 1.36 5.63 19.12; F81 1.80 5.50 17.87; F82 1.94 4.72 19.89; F83 1.66 6.84 19.56; F84 0.05 5.46 19.14", "the saddle": "Si41 4.13 6.73 13.71; Si48 1.42 4.02 13.71; Si49 3.22 4.93 14.88; Si52 4.91 3.25 14.92; C80 2.41 5.73 18.36; F81 2.75 5.40 16.72; F82 3.19 4.94 19.03; F83 2.69 6.99 18.53; F84 1.15 5.46 18.52", "the path's end": "Si41 4.14 6.73 13.71; Si48 1.42 4.02 13.72; Si49 3.23 4.93 14.92; Si52 4.93 3.22 14.93; C80 1.04 5.36 18.74; F81 2.85 5.33 16.43; F82 1.83 4.36 19.10; F83 1.53 6.52 19.14; F84 -0.19 5.17 19.20"}, "run_times": ["search for the step's paths with the learned potential PET-MAD and D3(BJ) (84 atoms): 498 s on 16 vCPUs (Intel Xeon).", "starts for a second search with the learned potential PET-MAD and D3(BJ) (84 atoms): 221 s on 8 vCPUs (AMD EPYC).", "searches for saddles and their ends with a learned potential, and not DFT (84 atoms): 28 s on one shared H100.", "single points on a second search's paths with the learned potential PET-MAD and D3(BJ) (84 atoms): 61 s on 4 vCPUs (AMD EPYC).", "search for the lowest product with the learned potential PET-MAD and D3(BJ) (84 atoms): 121 s on 16 vCPUs (AMD EPYC).", "first guesses at the step's saddles with the learned potential PET-MAD and D3(BJ) (84 atoms): 203 s on 16 vCPUs (AMD EPYC).", "relaxations with a learned potential, and not DFT (80 atoms): 6 s on one shared H100.", "checks of the proposed structures with the learned potential PET-MAD and D3(BJ) (84 atoms): 31 s on 8 vCPUs (AMD EPYC).", "single points of a molecule or a capped cluster in HSE06-D3(BJ), ωB97M-V, r²SCAN+rVV10, in a triple-zeta basis, in PySCF, 7 runs (4 to 18 atoms): 41 to 539 s each on 8 vCPUs (AMD EPYC).", "CCSD(T) of a molecule or a capped cluster in a triple-zeta basis, with MP2 in a quadruple-zeta one, in PySCF (13 atoms): 127 s on 16 vCPUs (AMD EPYC).", "CCSD(T) of a molecule or a capped cluster in a triple-zeta basis, with MP2 in a quadruple-zeta one, in PySCF, 3 runs (4 to 14 atoms): 42 to 139 s each on 8 vCPUs (AMD EPYC).", "CCSD(T) of a molecule or a capped cluster in a triple-zeta basis, with MP2 in a quadruple-zeta one, in PySCF, 3 runs (18 atoms): 2,691 to 5,146 s each on 32 vCPUs (AMD EPYC, Intel Xeon)."]}